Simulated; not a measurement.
{"formula": "Sr2ZnFeO6", "space_group": "Fm-3m", "property": "orbital make-up of the electronic states", "method": {"name": "r²SCAN+U (U = 2.5 eV on Fe), with Löwdin's projections of the states", "program": "our DFT code", "known_error": "In our tests on eleven compounds of Cr to Ni, VASP's U, which acts on other orbitals than our DFT code's, gave the d states 1 to 9 points more of the valence edge, in one made the lowest empty state another band's, and moved the d states' centre up by up to 0.4 eV and the anion's p down by up to 0.6 in the five where those were compared, while another choice of orbitals often changes a share by 10 to 60% of itself."}, "notes": ["Our DFT code projects the states on free atoms' orbitals, made orthogonal by Löwdin's method, and our own script averages over energy, so counts and shares are approximate.", "A shell's centre is the mean energy of the middle 80% of its filled states, over all its element's atoms, and its marks are the means around their 10% and 90% points. Its count includes its share of the bonds, so a formally empty shell has one too.", "What a shell has below the lowest energy that is counted, as in the 2s bands of N, O and F, is left out, so its count can be short.", "In our tests against measurement (in arXiv:1505.05245 and arXiv:2007.11150), r²SCAN put the d states of Zn and Cd 1.6 to 3.2 eV too high.", "Energies are from the Fermi level, and states are counted down to −12 eV, or −17 for Zn 3d. A shell may have gaps between its marks, so its centre is a mean and needn't be a level. Weight in a distant band can pull a mark far out, and the centre too.", "The U lowers the filled states of the shell that it acts on and raises the empty ones, so these figures depend on its size.", "Densities of states are of both spins, and are converged to about 5%, except beside narrow peaks and in dips. Those at the Fermi level are averaged over about 0.1 eV, so beside a steep edge they take in its tail.", "The rest of the states lies in shells that aren't named, such as most elements' outer s, or in no orbital, as between the atoms. Most metals' empty p shells aren't projected on, so their neighbours' counts and shares take in part of that weight.", "The empty d shell of Sr is projected on for the shares, and not for the counts.", "The d shell of Sr is wide enough to take in part of the neighbours' states, so its weight at the Fermi level can be too high.", "The remaining notes are on the crystal's structure and ground state.", "r²SCAN+U can choose the wrong magnetic order, or give one to a crystal that really has none."], "caution": "The crystal's structure or ground state is in some doubt; see the notes after the results.", "structure": {"cell": {"a": 7.744}, "sites": [["Sr", "8c", 0.25, 0.25, 0.25], ["Zn", "4a", 0, 0, 0], ["Fe", "4b", 0.5, 0.5, 0.5], ["O", "24e", 0.2609, 0, 0]], "relaxed_in": "r²SCAN+U (U = 2.5 eV on Fe)", "starting_structure": "a calculated one from the Open Quantum Materials Database"}, "values": {"filled_shells": {"Zn 3d": {"electrons_per_atom": 9.8, "centre_eV": -4.91, "lower_mark_eV": -6.0, "upper_mark_eV": -2.2}, "Fe 3d": {"electrons_per_atom": 5.6, "centre_eV": -5.28, "lower_mark_eV": -6.6, "upper_mark_eV": -2.0}, "O 2p": {"electrons_per_atom": 5.1, "centre_eV": -2.18, "lower_mark_eV": -5.4, "upper_mark_eV": -0.4}}, "states_at_the_fermi_level_per_eV_per_atom": 0.45, "mean_states_per_eV_per_atom_in_ranges_from_the_fermi_level": {"−1.5 to 0 eV": 0.94, "−0.3 to 0 eV": 0.6, "0 to 0.3 eV": 0.29, "0 to 1.5 eV": 0.11}, "shares_at_the_fermi_level_percent": {"O 2p": 93, "Zn 3d": 4, "Sr 4d": 2, "Fe 3d": 1, "the rest": 1}, "states_at_the_fermi_level_per_eV_per_atom_of_its_element": {"Sr 4d": 0.034, "Zn 3d": 0.17, "Fe 3d": 0.026, "O 2p": 0.7}}, "ground_state": {"method": "r²SCAN+U", "program": "our DFT code", "energy_above_hull_meV_per_atom": 79, "magnetic_order": "ferromagnetic"}, "notes_on_the_results": {"notes": ["Within 1.5 eV of the Fermi level the density of states, per eV and atom and averaged over about 0.1 eV, is highest (1.21) at −1.40 eV. It stays above half of that from −2.38 to −0.18 eV, which reaches beyond those 1.5 eV. Within 1.5 eV of the Fermi level it is lowest (0.021) at +0.55 eV.", "The remaining notes are on the crystal's structure and ground state.", "The Fe ions lie on a symmetry axis and, by a rough count from the net moment, may have their d level partly filled. Uniform strains that split it led to no clearly lower state, but no run started from a Jahn–Teller distortion that alternates from ion to ion. So r²SCAN+U could have missed a gap that needs such a distortion, or an order of the orbitals or charges.", "The electrons with a U may settle in several states, and this is the lowest that a search found in this cell.", "The crystal comes out as a metal with its U, which suits insulators: a U favours moments, and an order of charges or orbitals that would open a gap can be missed."]}, "run_times": {"this_property": ["Our DFT code, r²SCAN+U single point with density of states, 2 runs (10 atoms, 8×8×8 k-mesh, 15×15×15 k-mesh for the density of states, spin-polarised): 14 to 19 s each on 16 vCPUs (AMD EPYC).", "Of these, the runs added for the analysis of the shells (methods run: r²SCAN+U) used 3.7 vCPU-minutes.", "Of these, the runs added for the analysis of the Fermi level (methods run: r²SCAN+U) used 5.1 vCPU-minutes.", "A calculation may also rest on runs that weren't added for it."]}}